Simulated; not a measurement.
{"formula": "Pd5ZnP", "space_group": "P4/mmm", "property": "plasma frequency and Fermi velocity", "method": {"name": "r²SCAN", "program": "The DFT code and BoltzTraP2 26.3.1", "known_error": "In our tests on 28 metals, its plasma frequencies missed the measured ones by 13% in the median and were mostly too high, most of all in the magnets Fe and FeSn, at 1.7 and 2.6 times the measured."}, "notes": ["BoltzTraP2 interpolated the bands from 192 irreducible k-points. The sums over the Fermi surface are at 300 K, without spin–orbit coupling. The plasma frequency is Drude's, unscreened. All electrons are taken to have one mean free path λ, which isn't calculated. Correlations that make electrons heavier are left out."], "structure": {"cell": {"a": 3.89, "c": 6.812}, "sites": [["Pd", "1a", 0, 0, 0], ["Pd", "4i", 0, 0.5, 0.2924], ["Zn", "1c", 0.5, 0.5, 0], ["P", "1b", 0, 0, 0.5]], "relaxed_in": "r²SCAN", "starting_structure": "a calculated one from the Materials Project"}, "values": {"plasma_frequency_eV": 4.69, "rms_fermi_velocity_1e5_m_per_s": 6.63, "resistivity_times_mean_free_path_1e-16_ohm_m2": 15.5, "lowest_plasma_frequency_eV": 4.43, "highest_plasma_frequency_eV": 5.19, "resistivity_times_mean_free_path_along_best_axis_1e-16_ohm_m2": 12.1, "resistivity_times_mean_free_path_along_worst_axis_1e-16_ohm_m2": 18.0}, "ground_state": {"method": "r²SCAN", "program": "dft", "energy_above_hull_meV_per_atom": 0, "magnetic_order": "none"}, "notes_on_the_results": {"notes": ["The plasma frequency is 4.43 eV in the ab plane and 5.19 along c, with a root mean square of 4.69.", "The resistivity times λ is 18.0 × 10⁻¹⁶ Ω m² in the ab plane and 12.1 along c, with a harmonic mean of 15.5."]}, "run_times": {"this_property": ["r²SCAN single point with band energies, 2 runs (7 atoms, 392 k-points): 9 s (bands at 84 k-points) and 12 s (bands at 192 k-points) on 4 vCPUs (AMD EPYC).", "r²SCAN single point with band energies (7 atoms, 392 k-points, bands at 320 k-points): 5 s on 16 vCPUs (AMD EPYC).", "BoltzTraP2, band interpolation and Boltzmann transport, 2 runs (7 atoms): 7 s (5 bands, 84 irreducible k-points) and 10 s (6 bands, 192 irreducible k-points) on 4 vCPUs (AMD EPYC).", "Together these used 3.9 vCPU-minutes."]}}